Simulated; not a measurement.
{"formula": "TaSb2", "space_group": "C2/m", "property": "optical response and colour of a metal", "method": {"name": "r²SCAN", "program": "dft", "known_error": "In our tests on 21 metals, its reflectance near 633 nm missed the measured one by 4 percentage points in the median, but by 19 to 28 in copper, TiN and AuAl₂, and in an earlier test by 38 in VN."}, "notes": ["The spectrum is that of independent particles, without local fields or spin–orbit coupling. The free electrons' damping isn't calculated, but taken as 0.1 eV. The transitions between bands are smeared by 0.1 eV, and their lifetimes, which would smooth peaks and dips, are left out.", "A reflectance is a flat surface's at normal incidence, and the colour is that of its mirror reflection in daylight. They and ε are means over polarisations. The film is free-standing and has that mean ε, and the sunlight is AM1.5G. The sphere is far smaller than the wavelength, and a value for a range is a mean over photon energy."], "caution": "Some of these results are doubtful; see the notes after them.", "structure": {"cell": {"a": 10.272, "b": 3.69, "c": 8.356, "beta": 120.48}, "sites": [["Ta", "4i", 0.151, 0, 0.1893], ["Sb", "4i", 0.1483, 0, 0.5347], ["Sb", "4i", 0.4048, 0, 0.11]], "relaxed_in": "r²SCAN", "starting_structure": "a calculated one from the Materials Project"}, "values": {"unscreened_plasma_energy_of_free_electrons_eV": null, "polarisation_of_plasmon_and_onset": "none, as they are those of the mean ε", "lowest_plasmon_eV": null, "interband_onset_eV": null, "reflectance_percent": {"450 nm": 50, "550 nm": 49, "633 nm": 48, "650 nm": 48}, "permittivity_at_633_nm": {"ε1": 18, "ε2": 19}, "interband_ε2": {"0.5 eV": 23, "0.75 eV": 20, "1 eV": 16, "1.25 eV": 15, "1.5 eV": 15, "2 eV": 19, "3 eV": 22, "5 eV": 16}, "colour_CIELAB": {"L*": 75, "a*": 1, "b*": -1, "C*": 2}, "sunlight_absorbed_by_an_opaque_piece_percent": 52, "daylight_through_a_10_nm_film_percent": 20, "width_of_hyperbolic_range_eV": 0.0, "absorption_of_a_small_sphere_in_water_um2_per_um3": {"400 to 700 nm": 7.2, "700 to 1350 nm": 2.9}, "mean_interband_ε2_from_800_to_2500_nm": 17}, "ground_state": {"method": "r²SCAN", "program": "dft", "energy_above_hull_meV_per_atom": 0, "magnetic_order": "none"}, "notes_on_the_results": {"notes": ["In this method it is a semimetal, whose few free carriers depend on how the Fermi level is smeared. Their plasma energy comes out about 1.5 eV (1.6 at 52° from a, 1.6 along b and 1.2 at 21° from c), which is too rough to count as a value, and the plasmon gets none either.", "Up to 8 eV, the mean ε₂ of the transitions between bands has local peaks of 23 at 2.8 eV and 24 at 3.8 eV. It is already over 1 at 0.3 eV, the lowest energy that is looked at, so no onset is given.", "At 633 nm, depending on the polarisation, the reflectance runs from 43 to 51%, a contrast of 8 points.", "The absorption of a small sphere of it in water has no strong, clear peak between 0.5 and 5 eV, but rises to 33 μm² per μm³ by 5 eV. The sphere's plasmon needs ε₁ near −3.5 and a small ε₂.", "From 3.85 eV to 4.41 eV, ε₁ is negative for one polarisation and positive for another, and that is the widest of several such stretches. But to count as hyperbolic it has to be larger in size than ε₂ in both, and no such range is 0.05 eV wide. Within that stretch it comes nearest at 4.06 eV, where ε is −2.5 + 25i at 19° from a and 1.7 + 19i at 11° from c."]}, "run_times": {"this_property": ["r²SCAN single point with independent-particle optics (6 atoms, 480 k-points, 49 empty bands): 27 min on 4 vCPUs (AMD EPYC)."]}}